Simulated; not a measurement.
{"material": "amorphous SiO₂/largely crystalline HfO₂ with an oxide layer of 75% Sm and 25% Zr", "family": "dipole layers between amorphous silica and largely crystalline hafnia", "design": {"dopant": "Zr", "codopant": "Sm", "share": 75}, "added_cations_1e14_per_cm2": {"Sm": 5.44, "Zr": 1.81}, "method": "Learned potentials made this structure. NEP89 quenched the two films, and PET-MAD relaxed them, and then, with every mass set to 25 u, melted the middle of the stack at 5000 K, held it at 3200 K for 4.5 ps, cooled it to 1400 K in 9 ps and then to 100 K, and relaxed it. r²SCAN in our DFT code at 500 eV (PAW, Γ point, dipole correction) then relaxed it for up to 12 steps, towards 0.12 eV/Å. Atoms tagged 0 stayed where the potentials put them, and those tagged 2 moved as one body. The undoped stacks' and crystalline oxides' values were calculated beforehand in our DFT code, with the same PAW files. A threshold shift is the vacuum step of a blank, which is the same stack with a layer of HfO₂, less this stack's. The learned potential is poor for open 4f shells, so it melted Y in place of Sm, and only the DFT relaxation tells the two apart. There Sm is trivalent, with its 4f electrons held in the core, so their levels are left out of the gap.", "check_against_measurements": "This method missed its check: for six elements, differences between mean shifts were 0.32 V off, where 0.25 was allowed and predicting no change gives 0.44. That supports a large change's direction, and not its size. The other quantities are unchecked. No measured shift was compared for Sm. No measured shift was compared for Zr.", "limits": "There is no silicon channel, gate metal or fixed charge, and the layer was put at the interface by hand. The potentials have no explicit long-range electrostatics. PET-MAD's energies favour large dipoles more than r²SCAN's do, so it probably exaggerates differences between layers. The slab's free faces can set its gap. The melt's height is fixed by an assumed volume for each oxide, which the added thickness mostly repeats.", "note": "This is one small glass. Its step scatters from glass to glass by 0.6 to 1.2 V, depending on the layer, so only the mean of many is a prediction. A state's shares are as our DFT code divides it among the atoms, and another division would give other shares.", "caution": "Some of these results are doubtful; see the notes after them.", "zero_of_the_shifts": "The blank only adds HfO₂ to HfO₂, which should shift nothing, yet its vacuum step lies 0.26 ± 0.05 V from that of the stack with no layer, for an unknown cause. So the zero of these shifts is unsure by about that much, and those from the blank were mostly more negative than the measured ones.", "threshold_shift_of_all_cells_V": {"mean": -0.406, "standard_error": 0.067, "cells": 128, "mean_from_the_stack_with_no_layer": -0.142}, "r2SCAN": {"vacuum_step_hafnia_less_silica_eV": -0.915, "slab_gap_eV": 3.659, "highest_filled_state_shares": {"O": 0.94, "Si": 0.0, "Hf": 0.02, "Sm": 0.04, "Zr": 0.0}, "lowest_empty_state_shares": {"O": 0.44, "Si": 0.0, "Hf": 0.56, "Sm": 0.0, "Zr": 0.0}, "threshold_shift_V": -0.644, "largest_force_left_eV_per_angstrom": 0.104, "dopants": {"Sm": {"effective_coordination_number": 5.31, "oxygen_bond_angstrom": 2.327, "share_of_its_oxygens_on_Si": 0.35, "share_of_its_oxygens_on_Hf": 0.57}, "Zr": {"effective_coordination_number": 4.89, "oxygen_bond_angstrom": 2.044, "share_of_its_oxygens_on_Si": 0.1, "share_of_its_oxygens_on_Hf": 0.7}}, "Si_O_Si_bridges": 44, "oxygens_on_one_Si": 8, "O_O_bonds": 0}, "structure_from_the_learned_potentials": {"cell_angstrom": [10.5, 10.5, 29.0], "elements": "O O Si O O O O Si Si O O Si O O O Si O O Si Si Si O O Si O O O Si O O Si Si O O O O O Si Si O O O Si Si O O Si O O Si O O O O O O O O O Si O Si Si O O O O Si Si O O Si O Hf O Hf O Hf Hf O O Hf Hf O O O O Hf O O O O O O O Hf O Hf O Hf O Hf O O Hf O O Hf O O O Hf O Hf O O O O O Hf O O O Hf O O O O Hf Hf O Hf Hf Hf O O O Hf O O O O O Hf Sm Sm O O Sm O O O O Sm Sm O O Sm O Zr O O O Zr O", "tags": "011101000101001110010010000011001100010010101110111010100001101011110111112211121121222211222112111112122111222222221111121112121221121222211222111111111111111111111", "positions_angstrom": [[2.293, 9.936, 7.005], [7.996, 0.579, 9.576], [5.838, 7.827, 11.864], [3.276, 5.12, 10.746], [10.026, 10.475, 7.21], [2.49, 7.525, 15.488], [7.614, 9.796, 5.901], [3.198, 8.731, 6.41], [0.568, 2.601, 8.478], [4.689, 1.67, 12.543], [9.346, 1.275, 5.113], [4.261, 1.312, 11.025], [1.461, 1.271, 8.486], [9.196, 4.045, 5.245], [6.798, 4.198, 12.934], [6.553, 6.439, 9.525], [7.372, 7.339, 12.223], [6.15, 9.936, 8.057], [1.002, 10.329, 7.904], [7.474, 4.34, 11.472], [3.392, 6.002, 7.287], [3.493, 7.612, 7.563], [8.807, 5.304, 11.555], [0.441, 7.893, 5.61], [5.853, 1.203, 6.095], [0.282, 7.858, 7.252], [1.754, 5.787, 7.353], [6.083, 5.442, 6.552], [8.081, 6.96, 9.677], [5.519, 0.47, 10.45], [0.398, 6.431, 8.062], [9.341, 2.633, 6.034], [6.421, 5.088, 10.45], [3.813, 2.638, 10.149], [2.081, 8.043, 5.338], [0.166, 2.857, 6.936], [4.703, 9.292, 5.929], [3.137, 4.004, 9.551], [6.062, 10.117, 6.44], [10.09, 9.16, 5.029], [5.204, 10.402, 15.29], [6.029, 2.026, 8.556], [3.576, 5.584, 12.249], [9.2, 10.286, 5.805], [0.713, 9.455, 9.28], [1.586, 3.724, 9.126], [2.239, 10.16, 12.37], [9.614, 5.577, 7.466], [3.103, 0.196, 11.1], [5.592, 4.214, 13.999], [9.84, 2.453, 9.503], [6.267, 6.156, 7.995], [4.659, 6.815, 12.498], [4.55, 5.86, 6.086], [1.513, 8.859, 11.667], [10.116, 6.56, 5.098], [7.469, 5.895, 5.779], [5.995, 3.833, 6.556], [8.076, 2.392, 7.014], [6.449, 0.582, 9.164], [5.616, 9.15, 12.721], [9.087, 5.544, 5.89], [8.797, 1.682, 10.478], [3.85, 4.76, 8.256], [9.743, 8.011, 11.335], [2.233, 6.031, 12.972], [5.648, 7.606, 10.252], [0.577, 8.34, 10.435], [6.465, 2.39, 7.038], [10.159, 6.385, 14.253], [0.67, 6.865, 9.611], [8.603, 6.896, 11.221], [6.487, 4.552, 20.322], [8.067, 0.134, 19.731], [4.633, 0.479, 21.962], [8.125, 1.74, 23.54], [8.301, 7.005, 19.264], [9.957, 8.147, 18.586], [5.102, 1.994, 16.874], [6.371, 2.892, 23.969], [10.323, 7.954, 16.637], [9.092, 7.857, 15.08], [9.871, 4.326, 22.438], [2.601, 4.525, 17.848], [4.632, 5.728, 21.956], [9.878, 0.45, 23.915], [1.121, 0.484, 21.957], [4.627, 6.988, 23.538], [2.987, 10.223, 20.231], [7.745, 4.013, 17.828], [9.88, 8.141, 23.967], [8.128, 8.456, 22.154], [4.629, 8.455, 22.149], [8.179, 9.453, 18.089], [5.033, 0.026, 17.954], [4.625, 1.74, 23.54], [8.264, 1.861, 14.515], [6.298, 5.914, 16.784], [0.347, 1.503, 15.938], [8.064, 3.32, 19.596], [1.564, 2.025, 18.794], [1.122, 1.741, 23.539], [0.646, 6.676, 19.084], [1.122, 3.208, 22.148], [1.124, 6.991, 23.534], [7.66, 9.373, 14.998], [6.976, 1.262, 16.836], [1.589, 2.848, 16.903], [6.381, 0.45, 23.912], [4.624, 3.202, 22.146], [2.874, 5.699, 23.9], [9.877, 9.578, 22.441], [8.12, 5.734, 21.957], [2.873, 4.321, 22.435], [8.122, 3.207, 22.15], [1.116, 5.732, 21.954], [0.951, 9.639, 18.193], [9.789, 4.169, 20.297], [6.332, 9.562, 20.312], [1.188, 0.385, 19.713], [6.726, 1.681, 19.96], [2.875, 8.138, 23.966], [4.431, 2.385, 18.888], [4.274, 4.407, 18.958], [5.631, 5.527, 14.913], [6.375, 5.699, 23.914], [9.11, 1.667, 18.92], [6.375, 8.14, 23.971], [4.858, 0.612, 19.826], [6.38, 9.574, 22.443], [8.133, 0.483, 21.959], [0.978, 4.784, 19.271], [6.778, 6.6, 20.231], [6.373, 4.325, 22.44], [5.411, 2.785, 14.786], [9.872, 2.892, 23.967], [2.875, 0.449, 23.908], [8.126, 6.988, 23.542], [2.874, 2.89, 23.966], [10.402, 9.379, 14.469], [9.874, 9.686, 20.262], [1.127, 8.458, 22.144], [9.871, 5.7, 23.91], [2.878, 9.574, 22.441], [8.82, 2.44, 16.604], [1.401, 9.459, 15.964], [1.856, 3.935, 15.052], [2.77, 4.457, 20.33], [3.123, 2.322, 14.026], [9.303, 0.939, 11.779], [5.469, 6.232, 18.753], [7.998, 6.62, 16.216], [4.168, 4.307, 13.118], [6.485, 0.727, 13.779], [10.015, 0.879, 13.788], [5.21, 4.06, 17.151], [2.873, 9.675, 13.79], [4.424, 8.324, 14.54], [7.753, 2.862, 10.94], [6.553, 9.611, 16.724], [5.549, 7.826, 16.453], [0.061, 3.969, 17.549], [3.209, 1.729, 16.147], [1.456, 5.938, 14.774], [1.564, 1.087, 12.916]]}, "structure_after_r2SCAN": {"cell_angstrom": [10.5, 10.5, 29.0], "elements": "O O Si O O O O Si Si O O Si O O O Si O O Si Si Si O O Si O O O Si O O Si Si O O O O O Si Si O O O Si Si O O Si O O Si O O O O O O O O O Si O Si Si O O O O Si Si O O Si O Hf O Hf O Hf Hf O O Hf Hf O O O O Hf O O O O O O O Hf O Hf O Hf O Hf O O Hf O O Hf O O O Hf O Hf O O O O O Hf O O O Hf O O O O Hf Hf O Hf Hf Hf O O O Hf O O O O O Hf Sm Sm O O Sm O O O O Sm Sm O O Sm O Zr O O O Zr O", "tags": "011101000101001110010010000011001100010010101110111010100001101011110111112211121121222211222112111112122111222222221111121112121221121222211222111111111111111111111", "positions_angstrom": [[2.293, 9.936, 7.005], [7.992, 0.599, 9.499], [5.808, 7.818, 11.815], [3.203, 5.102, 10.729], [10.026, 10.475, 7.21], [2.304, 7.512, 15.513], [7.614, 9.796, 5.901], [3.198, 8.731, 6.41], [0.568, 2.601, 8.478], [4.559, 1.72, 12.479], [9.346, 1.275, 5.113], [4.21, 1.305, 10.966], [1.461, 1.271, 8.486], [9.196, 4.045, 5.245], [6.665, 4.187, 12.933], [6.552, 6.416, 9.524], [7.343, 7.359, 12.215], [6.15, 9.936, 8.057], [1.002, 10.329, 7.904], [7.401, 4.323, 11.496], [3.392, 6.002, 7.287], [3.493, 7.612, 7.563], [8.738, 5.278, 11.613], [0.441, 7.893, 5.61], [5.853, 1.203, 6.095], [0.282, 7.858, 7.252], [1.754, 5.787, 7.353], [6.083, 5.442, 6.552], [8.088, 6.901, 9.691], [5.536, 0.499, 10.471], [0.398, 6.431, 8.062], [9.341, 2.633, 6.034], [6.381, 5.068, 10.442], [3.779, 2.612, 10.065], [2.081, 8.043, 5.338], [0.166, 2.857, 6.936], [4.703, 9.292, 5.929], [3.116, 3.998, 9.527], [6.062, 10.117, 6.44], [10.09, 9.16, 5.029], [4.996, 10.37, 15.239], [6.029, 2.026, 8.556], [3.511, 5.6, 12.218], [9.2, 10.286, 5.805], [0.688, 9.446, 9.265], [1.564, 3.737, 9.111], [2.181, 10.165, 12.282], [9.614, 5.577, 7.466], [3.089, 0.15, 11.011], [5.45, 4.227, 13.998], [9.814, 2.496, 9.477], [6.267, 6.156, 7.995], [4.667, 6.756, 12.418], [4.55, 5.86, 6.086], [1.512, 8.82, 11.619], [10.116, 6.56, 5.098], [7.469, 5.895, 5.779], [5.995, 3.833, 6.556], [8.076, 2.392, 7.014], [6.436, 0.584, 9.159], [5.523, 9.137, 12.644], [9.087, 5.544, 5.89], [8.766, 1.698, 10.423], [3.85, 4.76, 8.256], [9.726, 7.98, 11.319], [2.212, 6.154, 12.952], [5.655, 7.61, 10.202], [0.552, 8.321, 10.413], [6.465, 2.39, 7.038], [10.005, 6.412, 14.19], [0.671, 6.849, 9.605], [8.58, 6.869, 11.246], [6.133, 4.637, 20.288], [7.73, 0.25, 19.697], [4.275, 0.576, 21.919], [7.767, 1.838, 23.498], [7.904, 7.11, 19.191], [9.624, 8.246, 18.561], [4.868, 2.085, 16.896], [6.013, 2.989, 23.927], [10.045, 8.025, 16.643], [8.905, 7.864, 15.038], [9.513, 4.424, 22.396], [2.312, 4.628, 17.821], [4.274, 5.826, 21.913], [9.52, 0.547, 23.872], [0.763, 0.581, 21.914], [4.269, 7.085, 23.495], [2.642, 10.311, 20.192], [7.435, 4.205, 17.81], [9.522, 8.239, 23.925], [7.77, 8.554, 22.112], [4.272, 8.553, 22.106], [7.897, 9.557, 18.071], [4.782, 0.105, 17.925], [4.268, 1.838, 23.498], [8.099, 1.945, 14.417], [6.154, 5.908, 16.836], [0.196, 1.572, 15.897], [7.717, 3.43, 19.571], [1.257, 2.089, 18.756], [0.764, 1.839, 23.497], [0.261, 6.744, 19.077], [0.764, 3.305, 22.105], [0.766, 7.089, 23.492], [7.508, 9.408, 14.996], [6.72, 1.342, 16.788], [1.384, 2.939, 16.887], [6.023, 0.548, 23.87], [4.267, 3.3, 22.103], [2.516, 5.796, 23.857], [9.52, 9.676, 22.398], [7.762, 5.831, 21.914], [2.515, 4.419, 22.393], [7.764, 3.304, 22.107], [0.758, 5.829, 21.912], [0.636, 9.698, 18.228], [9.447, 4.267, 20.251], [5.996, 9.65, 20.28], [0.84, 0.48, 19.705], [6.384, 1.783, 19.916], [2.517, 8.236, 23.923], [4.102, 2.47, 18.884], [3.968, 4.504, 18.952], [5.501, 5.534, 14.928], [6.018, 5.796, 23.871], [8.783, 1.787, 18.914], [6.017, 8.238, 23.928], [4.515, 0.686, 19.784], [6.022, 9.671, 22.401], [7.775, 0.581, 21.916], [0.649, 4.866, 19.231], [6.418, 6.718, 20.212], [6.016, 4.423, 22.397], [5.238, 2.815, 14.798], [9.514, 2.99, 23.925], [2.517, 0.547, 23.865], [7.768, 7.086, 23.499], [2.516, 2.988, 23.923], [10.283, 9.325, 14.433], [9.517, 9.777, 20.243], [0.769, 8.556, 22.101], [9.513, 5.797, 23.867], [2.52, 9.672, 22.398], [8.602, 2.575, 16.527], [1.269, 9.508, 16.017], [1.661, 3.988, 15.011], [2.43, 4.548, 20.291], [2.922, 2.294, 13.991], [9.276, 0.888, 11.665], [5.154, 6.316, 18.738], [7.819, 6.582, 16.114], [4.04, 4.324, 13.11], [6.334, 0.729, 13.694], [9.886, 0.868, 13.744], [4.922, 4.135, 17.16], [2.772, 9.757, 13.741], [4.282, 8.221, 14.498], [7.723, 2.853, 10.954], [6.314, 9.676, 16.682], [5.418, 7.851, 16.487], [-0.19, 4.043, 17.488], [3.001, 1.768, 16.178], [1.299, 5.971, 14.707], [1.442, 1.084, 12.719]]}, "notes_on_the_results": {"known_limit": "Where our DFT code holds a lanthanide's 4f shell in the core, it uses pslibrary's PAW files with an added f projector. That projector was set by agreement with VASP, so a repeat in VASP isn't wholly independent. "}, "run_times": ["melt and quench of 2 cells with the learned potential PET-MAD, 64 runs (165 atoms): 2,221 to 6,675 s each on 4 vCPUs (AMD EPYC, Intel Xeon).", "r²SCAN relaxation in our DFT code, 128 runs (165 atoms): 161 to 1,222 s each on 16 vCPUs (AMD EPYC, Intel Xeon).", "HSE06 single point in our DFT code, 4 runs (165 atoms): 526 to 1,057 s each on 16 vCPUs (AMD EPYC, Intel Xeon)."]}